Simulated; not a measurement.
{"series": "Planar faults in zinc-blende CdSe", "what_changes": "the fault or slip", "about": "These values are gathered from the members' own records, and the series may have further members that aren't given here. A pair of members is compared in the methods that have both. The methods disagree on it if two put it in opposite orders, each by more than any stated margin, and it's otherwise too close to tell if one is within that margin. Signs are counted likewise. A percentage is null where the mean size is within the margin. Agreement between methods doesn't show that they're right.", "quantities": [{"quantity": "the fault's energy, in mJ/m²", "methods_and_checks": [{"for": ["antiphase boundary on (1 1 0)", "shifted antiphase boundary on (1 1 0)"], "about": "r²SCAN relaxed a member in the DFT code, with plane waves and PAW, and any other functional is a single point on that structure, scaled to its own volume but for HSE06 and TASK. Boundaries of this sort haven't been checked against measurements."}, {"for": ["coherent twin boundary on (1 1 1)", "extrinsic stacking fault on (1 1 1)", "inclusion of four hexagonally stacked layers on (1 1 1)", "intrinsic stacking fault on (1 1 1)", "twin lamella three spacings thick on (1 1 1)"], "about": "r²SCAN relaxed a member in the DFT code, with plane waves and PAW, and any other functional is a single point on that structure, scaled to its own volume but for HSE06 and TASK. Against measured intrinsic, I2 and single Shockley faults in 20 semiconductors, the median error was 10% (6 mJ/m²) in r²SCAN, 11% in HSE06, 18% in PBEsol and 29% in LDA. r²SCAN missed by a factor of 1.7 to 4.6 in ZnO, where it was low, and in GaN, InN, BeO, ZnS and ZnSe, where it was high. Other stackings' energies weren't checked."}], "members": [{"member": "antiphase boundary on (1 1 0)", "note": "This boundary is only metastable. In the neutral, unstrained crystal its r²SCAN energy exceeds that of two free faces on its plane.", "r2SCAN": 1442.0, "HSE06": 1456.0, "PBEsol": 1296.0, "LDA": 1338.0}, {"member": "coherent twin boundary on (1 1 1)", "r2SCAN": -0.6, "HSE06": -0.5, "PBEsol": 1.6, "LDA": 3.0}, {"member": "extrinsic stacking fault on (1 1 1)", "r2SCAN": -1.2, "HSE06": -1.0, "PBEsol": 3.2, "LDA": 6.0}, {"member": "inclusion of four hexagonally stacked layers on (1 1 1)", "r2SCAN": -2.1, "HSE06": -1.8, "PBEsol": 6.6, "LDA": 12.2}, {"member": "intrinsic stacking fault on (1 1 1)", "r2SCAN": -1.1, "HSE06": -1.0, "PBEsol": 3.3, "LDA": 6.1}, {"member": "shifted antiphase boundary on (1 1 0)", "r2SCAN": 305.0, "HSE06": 297.0, "PBEsol": 302.0, "LDA": 352.0}, {"member": "twin lamella three spacings thick on (1 1 1)", "r2SCAN": -1.2, "HSE06": -1.0, "PBEsol": 3.2, "LDA": 6.0}], "agreement": {"margin": 2.0, "all methods": {"on_each_member's_sign": {"agree": 2, "disagree": 1, "too_close_to_tell": 4}, "on_each_pair's_order": {"agree": 11, "disagree": 0, "too_close_to_tell": 10}}, "HSE06 against r2SCAN": {"on_each_member's_sign": {"agree": 2, "disagree": 0, "too_close_to_tell": 5}, "on_each_pair's_order": {"agree": 11, "disagree": 0, "too_close_to_tell": 10}, "mean_difference": 0.986, "mean_absolute_difference_as_percent_of_the_mean_size": 1.3, "mean_absolute_difference_in_changes_between_members_as_percent_of_their_mean_size": 1.3}, "PBEsol against r2SCAN": {"on_each_member's_sign": {"agree": 2, "disagree": 1, "too_close_to_tell": 4}, "on_each_pair's_order": {"agree": 11, "disagree": 0, "too_close_to_tell": 10}, "mean_difference": -17.8, "mean_absolute_difference_as_percent_of_the_mean_size": 9.9, "mean_absolute_difference_in_changes_between_members_as_percent_of_their_mean_size": 9.7}, "LDA against r2SCAN": {"on_each_member's_sign": {"agree": 2, "disagree": 1, "too_close_to_tell": 4}, "on_each_pair's_order": {"agree": 11, "disagree": 0, "too_close_to_tell": 10}, "mean_difference": -2.5, "mean_absolute_difference_as_percent_of_the_mean_size": 10.9, "mean_absolute_difference_in_changes_between_members_as_percent_of_their_mean_size": 9.6}}}, {"quantity": "the narrowing of the gap in the repeated cell, in eV", "methods_and_checks": ["Repeating the fault confines an edge that it doesn't bind, which lessens a narrowing or makes it negative. A lone fault has no such part. r²SCAN relaxed a member in the DFT code, with plane waves and PAW, and any other functional is a single point on that structure, scaled to its own volume but for HSE06 and TASK. Against 12 measured falls of an exciton's energy at stacking faults, HSE06's narrowing had a median error of 23% (0.03 eV). It was within 15% for six of seven faults in 4H-SiC and 78% too large for the (4,1) fault, and 31 to 52% too small in GaN, ZnO and GaAs. Other boundaries' levels weren't checked. Cells half as long again moved five narrowings by 0.02 eV (14%) on average, and more than doubled 3C-SiC's, which is polar."], "members": [{"member": "antiphase boundary on (1 1 0)", "note": "This boundary is only metastable. In the neutral, unstrained crystal its r²SCAN energy exceeds that of two free faces on its plane.", "HSE06": 1.055, "r2SCAN": 0.939, "TASK": 1.148}, {"member": "coherent twin boundary on (1 1 1)", "HSE06": -0.006, "r2SCAN": -0.005, "TASK": -0.006}, {"member": "extrinsic stacking fault on (1 1 1)", "HSE06": -0.004, "r2SCAN": -0.003, "TASK": -0.002}, {"member": "inclusion of four hexagonally stacked layers on (1 1 1)", "HSE06": 0.0, "r2SCAN": 0.0, "TASK": 0.004}, {"member": "intrinsic stacking fault on (1 1 1)", "HSE06": -0.005, "r2SCAN": -0.004, "TASK": -0.004}, {"member": "shifted antiphase boundary on (1 1 0)", "HSE06": 0.048, "r2SCAN": 0.039, "TASK": 0.061}, {"member": "twin lamella three spacings thick on (1 1 1)", "HSE06": -0.006, "r2SCAN": -0.005, "TASK": -0.005}], "agreement": {"margin": 0.01, "all methods": {"on_each_member's_sign": {"agree": 2, "disagree": 0, "too_close_to_tell": 5}, "on_each_pair's_order": {"agree": 11, "disagree": 0, "too_close_to_tell": 10}}, "r2SCAN against HSE06": {"on_each_member's_sign": {"agree": 2, "disagree": 0, "too_close_to_tell": 5}, "on_each_pair's_order": {"agree": 11, "disagree": 0, "too_close_to_tell": 10}, "mean_difference": -0.0173, "mean_absolute_difference_as_percent_of_the_mean_size": 11.5, "mean_absolute_difference_in_changes_between_members_as_percent_of_their_mean_size": 11.3}, "TASK against HSE06": {"on_each_member's_sign": {"agree": 2, "disagree": 0, "too_close_to_tell": 5}, "on_each_pair's_order": {"agree": 11, "disagree": 0, "too_close_to_tell": 10}, "mean_difference": 0.0163, "mean_absolute_difference_as_percent_of_the_mean_size": 10.1, "mean_absolute_difference_in_changes_between_members_as_percent_of_their_mean_size": 9.3}}}]}